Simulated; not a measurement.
{"material": "amorphous SiO₂/largely crystalline HfO₂ with an oxide layer of 75% Ag and 25% C", "family": "dipole layers between amorphous silica and largely crystalline hafnia", "design": {"dopant": "C", "codopant": "Ag", "share": 75}, "added_cations_1e14_per_cm2": {"Ag": 5.44, "C": 1.81}, "method": "Learned potentials made this structure. NEP89 quenched the two films, and PET-MAD relaxed them, and then, with every mass set to 25 u, melted the middle of the stack at 5000 K, held it at 3200 K for 4.5 ps, cooled it to 1400 K in 9 ps and then to 100 K, and relaxed it. r²SCAN at 500 eV (PAW, Γ point, dipole correction) then relaxed it for up to 12 steps, towards 0.12 eV/Å. Atoms tagged 0 stayed where the potentials put them, and those tagged 2 moved as one body. The undoped stacks' and crystalline oxides' values were calculated beforehand in the DFT code, with the same PAW files. A threshold shift is the vacuum step of a blank, which is the same stack with a layer of HfO₂, less this stack's. In trials with C alone, no chain of bonds joined the silica to the hafnia in 12 of 16 cells. The shift of such a cell is that of two separate faces with the oxide between them, and not of a bonded gate stack. About half of the carbon was free CO₂.", "check_against_measurements": "This method missed its check: for six elements, differences between mean shifts were 0.32 V off, where 0.25 was allowed and predicting no change gives 0.44. That supports a large change's direction, and not its size. The other quantities are unchecked. No measured shift was compared for Ag. No measured shift was compared for C.", "limits": "There is no silicon channel, gate metal or fixed charge, and the layer was put at the interface by hand. The potentials have no explicit long-range electrostatics. PET-MAD's energies favour large dipoles more than r²SCAN's do, so it probably exaggerates differences between layers. The slab's free faces can set its gap. The melt's height is fixed by an assumed volume for each oxide, which the added thickness mostly repeats.", "note": "This is one small glass. Its step scatters from glass to glass by 0.6 to 1.2 V, depending on the layer, so only the mean of many is a prediction. A state's shares are as the DFT code divides it among the atoms, and another division would give other shares.", "zero_of_the_shifts": "The blank only adds HfO₂ to HfO₂, which should shift nothing, yet its vacuum step lies 0.26 ± 0.05 V from that of the stack with no layer, for an unknown cause. So the zero of these shifts is unsure by about that much, and those from the blank were mostly more negative than the measured ones.", "threshold_shift_of_all_cells_V": {"mean": -0.906, "standard_error": 0.093, "cells": 125, "mean_from_the_stack_with_no_layer": -0.631}, "r2SCAN": {"vacuum_step_hafnia_less_silica_eV": -1.158, "slab_gap_eV": 2.638, "highest_filled_state_shares": {"O": 0.39, "Si": 0.01, "Hf": 0.02, "C": 0.0, "Ag": 0.58}, "lowest_empty_state_shares": {"O": 0.42, "Si": 0.03, "Hf": 0.06, "C": 0.0, "Ag": 0.49}, "threshold_shift_V": 0.192, "largest_force_left_eV_per_angstrom": 0.108, "dopants": {"Ag": {"effective_coordination_number": 2.63, "oxygen_bond_angstrom": 2.223, "share_of_its_oxygens_on_Si": 0.38, "share_of_its_oxygens_on_Hf": 0.69}, "C": {"effective_coordination_number": 2.33, "oxygen_bond_angstrom": 1.216, "share_of_its_oxygens_on_Si": 0.0, "share_of_its_oxygens_on_Hf": 0.4}}, "Si_O_Si_bridges": 45, "oxygens_on_one_Si": 6, "O_O_bonds": 0}, "HSE06_on_that_structure": {"vacuum_step_hafnia_less_silica_eV": -1.245, "slab_gap_eV": 3.809}, "structure_from_the_learned_potentials": {"cell_angstrom": [10.5, 10.5, 29.0], "elements": "O Si Si Si O O O Si O O O O O O O Si O O Si Si O O Si O O Si O O Si O Si O Si O Si O O O Si O O O O O Si Si O O O Si O O O O Si O O Si O O O O O Si O Si O Si Si Si O O O O Hf O O O Hf Hf O Hf O Hf Hf O O Hf O O O O Hf O O O O Hf Hf O O O Hf O O Hf O O O O Hf O Hf Hf O O Hf Hf Hf O O O O O O O O O Hf O O Hf Hf Hf Hf O O O O Hf O O O O O O O O O C C Ag Ag Ag O Ag Ag O Ag", "tags": "000101011001010100111011011100010111100000010000100101010111101011000101121212111112222212121112122222221121222112121211212212111121221211222111111111111111111", "positions_angstrom": [[7.743, 0.365, 5.637], [9.655, 6.299, 8.256], [7.18, 1.645, 6.512], [9.345, 7.19, 11.292], [1.966, 5.513, 5.839], [2.663, 4.299, 9.686], [10.245, 7.582, 7.471], [2.209, 8.697, 10.229], [0.984, 9.636, 10.745], [6.762, 8.245, 5.442], [7.498, 1.3, 8.09], [9.502, 0.667, 10.266], [8.402, 5.485, 7.605], [6.076, 7.807, 16.197], [0.429, 5.288, 8.177], [1.607, 1.262, 13.263], [3.124, 0.401, 6.863], [3.268, 7.054, 7.601], [3.149, 8.971, 13.02], [2.92, 5.793, 10.333], [8.099, 6.544, 12.123], [9.973, 4.476, 5.885], [7.796, 7.095, 13.614], [6.449, 6.224, 14.149], [5.882, 6.712, 7.43], [1.556, 6.432, 12.822], [9.106, 8.785, 11.481], [7.187, 10.007, 10.17], [1.796, 0.036, 7.733], [5.55, 1.588, 6.313], [4.544, 6.226, 8.188], [3.379, 8.864, 11.383], [3.195, 3.532, 8.28], [9.253, 6.731, 9.752], [1.221, 3.864, 14.478], [2.129, 2.805, 13.621], [1.399, 5.419, 14.076], [1.057, 1.199, 8.628], [6.973, 10.341, 8.639], [4.412, 6.795, 5.303], [4.245, 4.676, 7.806], [9.366, 8.758, 5.451], [4.045, 2.17, 8.388], [9.097, 7.131, 14.535], [7.913, 9.271, 6.032], [8.308, 4.665, 6.208], [7.144, 5.593, 5.404], [2.264, 9.379, 8.779], [6.485, 3.882, 10.168], [2.872, 6.86, 6.024], [5.365, 10.351, 8.281], [4.408, 6.293, 9.807], [7.734, 9.245, 7.68], [1.955, 7.106, 9.995], [6.051, 6.814, 5.818], [1.121, 1.459, 11.657], [7.751, 3.126, 6.182], [8.462, 10.249, 11.153], [2.702, 0.02, 13.333], [4.397, 8.434, 13.948], [1.944, 7.915, 13.343], [1.903, 3.441, 7.268], [0.182, 6.6, 11.982], [0.908, 4.65, 6.745], [2.733, 5.717, 11.939], [5.691, 7.712, 14.652], [0.64, 10.018, 6.762], [0.274, 8.526, 6.271], [4.538, 0.976, 7.431], [0.616, 0.677, 10.278], [1.712, 7.989, 5.633], [7.968, 0.593, 12.403], [8.391, 3.261, 16.685], [2.112, 5.798, 21.876], [9.811, 2.253, 19.638], [10.085, 2.303, 21.669], [4.096, 5.944, 15.57], [2.112, 9.299, 21.879], [4.661, 2.272, 19.538], [4.558, 5.741, 19.6], [0.536, 1.008, 14.469], [9.718, 5.906, 19.443], [3.427, 0.578, 19.892], [3.578, 9.297, 23.276], [6.242, 0.554, 22.174], [7.358, 2.306, 21.877], [4.83, 5.804, 21.692], [6.242, 7.552, 22.174], [10.105, 3.538, 14.386], [4.873, 0.551, 23.649], [5.98, 4.07, 20.058], [7.688, 4.054, 23.693], [9.8, 9.41, 19.603], [5.952, 7.441, 19.979], [1.388, 3.683, 16.1], [7.355, 9.304, 21.879], [5.869, 0.617, 20.114], [3.578, 2.297, 23.276], [8.835, 2.303, 23.257], [10.127, 7.553, 23.624], [7.687, 0.556, 23.692], [10.083, 5.802, 21.669], [3.577, 5.798, 23.274], [4.83, 9.303, 21.693], [3.182, 5.634, 17.633], [2.05, 0.506, 18.47], [2.43, 7.547, 23.692], [8.751, 0.588, 19.424], [2.43, 4.048, 23.692], [4.873, 7.549, 23.649], [0.998, 0.548, 22.157], [3.173, 9.383, 18.066], [1.93, 7.68, 18.334], [0.998, 4.048, 22.154], [0.406, 2.091, 17.889], [2.43, 0.547, 23.697], [9.981, 2.119, 15.993], [8.835, 5.802, 23.256], [1.919, 3.933, 18.17], [3.41, 4.076, 19.621], [10.128, 4.049, 23.625], [6.136, 9.31, 18.243], [10.125, 0.552, 23.625], [4.873, 4.051, 23.65], [8.64, 7.84, 19.249], [4.831, 2.304, 21.693], [5.893, 2.525, 17.979], [5.814, 5.679, 18.021], [4.712, 9.402, 19.578], [0.622, 7.555, 20.013], [2.113, 2.296, 21.878], [7.136, 4.082, 18.223], [0.997, 7.549, 22.154], [8.834, 9.302, 23.257], [6.877, 7.46, 18.07], [7.357, 5.803, 21.877], [3.414, 7.446, 19.651], [8.315, 5.855, 17.918], [7.688, 7.552, 23.691], [6.242, 4.053, 22.175], [10.083, 9.302, 21.669], [3.029, 2.207, 17.994], [0.759, 0.589, 20.056], [0.661, 5.846, 18.07], [0.739, 3.937, 19.888], [6.929, 8.493, 13.776], [2.463, 7.283, 16.344], [8.702, 3.788, 10.85], [9.038, 0.432, 16.315], [3.287, 6.289, 16.405], [7.591, 3.84, 10.503], [7.863, 0.076, 14.523], [7.145, 0.667, 17.526], [7.432, 4.588, 15.265], [0.621, 9.335, 18.048], [10.113, 5.974, 16.061], [9.725, 8.897, 15.711], [8.685, 3.934, 19.551], [9.007, 2.346, 12.988]]}, "structure_after_r2SCAN": {"cell_angstrom": [10.5, 10.5, 29.0], "elements": "O Si Si Si O O O Si O O O O O O O Si O O Si Si O O Si O O Si O O Si O Si O Si O Si O O O Si O O O O O Si Si O O O Si O O O O Si O O Si O O O O O Si O Si O Si Si Si O O O O Hf O O O Hf Hf O Hf O Hf Hf O O Hf O O O O Hf O O O O Hf Hf O O O Hf O O Hf O O O O Hf O Hf Hf O O Hf Hf Hf O O O O O O O O O Hf O O Hf Hf Hf Hf O O O O Hf O O O O O O O O O C C Ag Ag Ag O Ag Ag O Ag", "tags": "000101011001010100111011011100010111100000010000100101010111101011000101121212111112222212121112122222221121222112121211212212111121221211222111111111111111111", "positions_angstrom": [[7.743, 0.365, 5.637], [9.655, 6.299, 8.256], [7.18, 1.645, 6.512], [9.198, 7.19, 11.239], [1.966, 5.513, 5.839], [2.652, 4.287, 9.679], [10.245, 7.582, 7.471], [2.089, 8.672, 10.193], [0.82, 9.581, 10.639], [6.762, 8.245, 5.442], [7.498, 1.3, 8.09], [9.378, 0.599, 10.171], [8.402, 5.485, 7.605], [5.864, 7.68, 15.931], [0.429, 5.288, 8.177], [1.314, 1.264, 13.156], [3.124, 0.401, 6.863], [3.268, 7.054, 7.601], [2.867, 8.996, 12.97], [2.863, 5.794, 10.313], [7.852, 6.52, 11.868], [9.973, 4.476, 5.885], [7.456, 7.074, 13.329], [6.079, 6.221, 13.812], [5.882, 6.712, 7.43], [1.369, 6.406, 12.748], [9.0, 8.775, 11.545], [7.104, 9.9, 10.143], [1.796, 0.036, 7.733], [5.55, 1.588, 6.313], [4.544, 6.226, 8.188], [3.212, 8.885, 11.367], [3.195, 3.532, 8.28], [9.199, 6.814, 9.685], [0.875, 3.847, 14.32], [1.83, 2.796, 13.514], [1.154, 5.394, 13.982], [1.057, 1.199, 8.628], [6.973, 10.341, 8.639], [4.412, 6.795, 5.303], [4.245, 4.676, 7.806], [9.366, 8.758, 5.451], [4.045, 2.17, 8.388], [8.743, 7.103, 14.263], [7.913, 9.271, 6.032], [8.308, 4.665, 6.208], [7.144, 5.593, 5.404], [2.264, 9.379, 8.779], [6.466, 3.926, 9.685], [2.872, 6.86, 6.024], [5.365, 10.351, 8.281], [4.357, 6.305, 9.807], [7.734, 9.245, 7.68], [1.873, 7.082, 9.944], [6.051, 6.814, 5.818], [0.956, 1.445, 11.536], [7.751, 3.126, 6.182], [8.36, 10.212, 11.117], [2.408, 0.029, 13.3], [4.087, 8.471, 13.916], [1.679, 7.917, 13.235], [1.903, 3.441, 7.268], [-0.0, 6.523, 11.902], [0.908, 4.65, 6.745], [2.606, 5.736, 11.911], [5.421, 7.704, 14.413], [0.64, 10.018, 6.762], [0.274, 8.526, 6.271], [4.538, 0.976, 7.431], [0.493, 0.636, 10.189], [1.712, 7.989, 5.633], [7.785, 0.607, 12.282], [7.885, 3.211, 16.365], [1.517, 5.662, 21.601], [9.246, 2.107, 19.369], [9.49, 2.167, 21.394], [3.686, 5.826, 15.365], [1.518, 9.162, 21.604], [4.13, 2.132, 19.251], [4.022, 5.601, 19.317], [0.143, 1.024, 14.258], [9.222, 5.738, 19.188], [2.856, 0.443, 19.634], [2.983, 9.161, 23.001], [5.648, 0.418, 21.899], [6.763, 2.169, 21.602], [4.235, 5.667, 21.417], [5.648, 7.416, 21.9], [9.755, 3.6, 14.147], [4.278, 0.415, 23.374], [5.423, 3.932, 19.771], [7.094, 3.918, 23.418], [9.258, 9.289, 19.325], [5.391, 7.312, 19.731], [0.94, 3.584, 15.924], [6.76, 9.168, 21.604], [5.301, 0.479, 19.83], [2.983, 2.161, 23.001], [8.24, 2.166, 22.982], [9.532, 7.417, 23.349], [7.092, 0.419, 23.417], [9.489, 5.666, 21.394], [2.982, 5.661, 22.999], [4.235, 9.167, 21.418], [2.721, 5.448, 17.39], [1.515, 0.395, 18.203], [1.835, 7.411, 23.418], [8.197, 0.452, 19.12], [1.835, 3.911, 23.417], [4.279, 7.413, 23.374], [0.403, 0.412, 21.882], [2.624, 9.267, 17.796], [1.395, 7.568, 18.064], [0.403, 3.911, 21.879], [-0.097, 2.028, 17.658], [1.835, 0.411, 23.422], [9.528, 2.122, 15.75], [8.24, 5.665, 22.982], [1.406, 3.814, 17.967], [2.86, 3.939, 19.413], [9.534, 3.913, 23.35], [5.548, 9.151, 17.968], [9.531, 0.416, 23.35], [4.279, 3.915, 23.375], [8.11, 7.708, 19.022], [4.236, 2.168, 21.418], [5.389, 2.385, 17.694], [5.322, 5.573, 17.765], [4.139, 9.261, 19.302], [0.076, 7.416, 19.738], [1.518, 2.16, 21.603], [6.606, 3.954, 17.934], [0.403, 7.412, 21.879], [8.239, 9.166, 22.982], [6.398, 7.329, 17.87], [6.762, 5.667, 21.602], [2.864, 7.31, 19.372], [7.833, 5.715, 17.676], [7.093, 7.416, 23.416], [5.648, 3.917, 21.9], [9.488, 9.166, 21.394], [2.526, 2.08, 17.751], [0.195, 0.454, 19.78], [0.168, 5.709, 17.81], [0.148, 3.851, 19.649], [6.608, 8.488, 13.496], [2.013, 7.119, 16.121], [8.671, 3.76, 10.398], [8.635, 0.422, 16.099], [2.852, 6.136, 16.185], [7.567, 3.848, 10.033], [7.36, 0.127, 14.364], [6.57, 0.472, 17.171], [6.942, 4.535, 14.94], [0.08, 9.204, 17.775], [9.563, 5.922, 15.843], [9.258, 8.87, 15.476], [8.121, 3.766, 19.272], [8.64, 2.422, 12.818]]}, "run_times": ["melt and quench of 2 cells with the learned potential PET-MAD, 64 runs (159 atoms): 2,135 to 7,452 s each on 4 vCPUs (AMD EPYC, Intel Xeon).", "r²SCAN relaxation, 126 runs (159 atoms): 114 to 886 s each on 16 vCPUs (AMD EPYC, Intel Xeon).", "HSE06 single point, 4 runs (159 atoms): 567 to 666 s each on 16 vCPUs (AMD EPYC, Intel Xeon)."]}